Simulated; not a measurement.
{"formula": "K3B6O10Br", "space_group": "R3m", "property": "an insulator's gap by self-consistent GW, the same whatever the starting functional", "method": {"name": "QSGW, starting from the crystal as relaxed in r²SCAN", "program": "VASP 6.6.1; our DFT code", "as_run": ["QSGW, by VASP on top of our DFT code's G₀W₀, on the structure that r²SCAN relaxed in our DFT code, without spin–orbit coupling or phonons. Starting from HSE06, the levels and orbitals are iterated in both G and the screening."], "by_quantity": ["band gap, least direct gap: QSGW"], "in_general": "Quasiparticle self-consistent GW iterates the levels and orbitals until they reproduce themselves, so it doesn't depend on the starting functional. Its screening lacks the attraction between electrons and holes and is too weak, so its gaps were 0.55 eV wider than measured ones on average over 154 crystals (Großmann and colleagues, 2025). Spin–orbit coupling and phonons, which both narrow gaps, are left out. Our DFT code calculates the first step and VASP the further cycles. Our own scripts extrapolate the first step in plane waves and k-points, add the cycles' change, corrected for their coarse mesh, and interpolate onto denser bands."}, "notes": ["QSGW, by VASP on top of our DFT code's G₀W₀, on the structure that r²SCAN relaxed in our DFT code, without spin–orbit coupling or phonons. Starting from HSE06, the levels and orbitals are iterated in both G and the screening."], "structure": {"cell": {"a": 10.114, "c": 8.859}, "sites": [["K", "9b", 0.1527, 0.8473, 0], ["B", "9b", 0.1501, 0.8499, 0.5538], ["B", "9b", 0.2461, 0.7539, 0.3359], ["O", "3a", 0, 0, 0.6624], ["O", "9b", 0.2222, 0.7778, 0.4928], ["O", "18c", 0.1002, 0.4328, 0.2572], ["Br", "3a", 0, 0, 0.2205]], "relaxed_in": "r²SCAN", "starting_structure": "a measured one from the Crystallography Open Database"}, "values": {"band_gap_by_QSGW_in_eV": 9.61, "least_direct_gap_by_QSGW_in_eV": 9.61}, "notes_on_the_results": {"notes": ["Band gap by QSGW: 9.61 eV, direct, at Γ. Other k-points, in another valley or along a flat band, lie so near an edge in energy that whether the gap is direct is too close to tell. Taken at face value, the valence band is 0.02 eV lower at a point near k = (0.25, 0.25, 0) than at Γ. Here k is in the reciprocal axes of the conventional cell.", "Between the two edge states HSE06 gives a gap of 7.36 eV, one step of GW from it gives 8.88 and QSGW gives 9.61."], "on_the_method": {"caveats": ["The numerical error is about ±0.10 eV, its largest part from the first step's extrapolations."], "uncertainty_of_the_calculation": {"band gap": "0.1 eV"}}}, "run_times": {"this_calculation": ["Our DFT code, G₀W₀@HSE06 quasiparticle energies with their ground state (20 atoms, 2×2×2 k-mesh, 650 bands, 100 eV screening cutoff): 38 s on 4 vCPUs (AMD EPYC).", "Our DFT code, G₀W₀@HSE06 quasiparticle energies with their ground state (20 atoms, 32 k-points, 650 bands, 100 eV screening cutoff): 88 s on 16 vCPUs (Intel Xeon).", "Our DFT code, G₀W₀@r²SCAN quasiparticle energies with their ground state, 3 runs (20 atoms, 4 k-points): from 10 s (650 bands, 100 eV screening cutoff) to 29 s (1,320 bands, 165 eV screening cutoff) on 4 vCPUs (AMD EPYC), summing to 56 s.", "Our DFT code, G₀W₀@r²SCAN quasiparticle energies with their ground state (20 atoms, 4 k-points, 2,551 bands, 260 eV screening cutoff): 20 s on 16 vCPUs (AMD EPYC).", "Our DFT code, r²SCAN single point with band energies (20 atoms, 54 k-points, bands at 2 k-points): 7 s on 4 vCPUs (AMD EPYC)."]}}